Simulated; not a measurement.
{"material": "amorphous SiO₂/largely crystalline HfO₂ with an oxide layer of 50% Ac and 50% Ge", "family": "dipole layers between amorphous silica and largely crystalline hafnia", "design": {"dopant": "Ge", "codopant": "Ac", "share": 50}, "added_cations_1e14_per_cm2": {"Ac": 3.63, "Ge": 3.63}, "method": "Learned potentials made this structure. NEP89 quenched the two films, and PET-MAD relaxed them, and then, with every mass set to 25 u, melted the middle of the stack at 5000 K, held it at 3200 K for 4.5 ps, cooled it to 1400 K in 9 ps and then to 100 K, and relaxed it. r²SCAN at 500 eV (PAW, Γ point, dipole correction) then relaxed it for up to 12 steps, towards 0.12 eV/Å. Atoms tagged 0 stayed where the potentials put them, and those tagged 2 moved as one body. The undoped stacks' and crystalline oxides' values were calculated beforehand in the DFT code, with the same PAW files. A threshold shift is the vacuum step of a blank, which is the same stack with a layer of HfO₂, less this stack's.", "check_against_measurements": "This method missed its check: for six elements, differences between mean shifts were 0.32 V off, where 0.25 was allowed and predicting no change gives 0.44. That supports a large change's direction, and not its size. The other quantities are unchecked. No measured shift was compared for Ac. No measured shift was compared for Ge.", "limits": "There is no silicon channel, gate metal or fixed charge, and the layer was put at the interface by hand. The potentials have no explicit long-range electrostatics. PET-MAD's energies favour large dipoles more than r²SCAN's do, so it probably exaggerates differences between layers. The slab's free faces can set its gap. The melt's height is fixed by an assumed volume for each oxide, which the added thickness mostly repeats.", "note": "This is one small glass. Its step scatters from glass to glass by 0.6 to 1.2 V, depending on the layer, so only the mean of many is a prediction. A state's shares are as the DFT code divides it among the atoms, and another division would give other shares.", "zero_of_the_shifts": "The blank only adds HfO₂ to HfO₂, which should shift nothing, yet its vacuum step lies 0.26 ± 0.05 V from that of the stack with no layer, for an unknown cause. So the zero of these shifts is unsure by about that much, and those from the blank were mostly more negative than the measured ones.", "threshold_shift_of_all_cells_V": {"mean": -0.442, "standard_error": 0.082, "cells": 124, "mean_from_the_stack_with_no_layer": -0.177}, "r2SCAN": {"vacuum_step_hafnia_less_silica_eV": -0.71, "slab_gap_eV": 3.839, "highest_filled_state_shares": {"O": 0.94, "Si": 0.0, "Hf": 0.05, "Ge": 0.0, "Ac": 0.01}, "lowest_empty_state_shares": {"O": 0.63, "Si": 0.04, "Hf": 0.08, "Ge": 0.18, "Ac": 0.06}, "threshold_shift_V": -0.064, "largest_force_left_eV_per_angstrom": 0.098, "dopants": {"Ac": {"effective_coordination_number": 5.05, "oxygen_bond_angstrom": 2.515, "share_of_its_oxygens_on_Si": 0.37, "share_of_its_oxygens_on_Hf": 0.53}, "Ge": {"effective_coordination_number": 4.21, "oxygen_bond_angstrom": 1.773, "share_of_its_oxygens_on_Si": 0.25, "share_of_its_oxygens_on_Hf": 0.56}}, "Si_O_Si_bridges": 44, "oxygens_on_one_Si": 8, "O_O_bonds": 0}, "structure_from_the_learned_potentials": {"cell_angstrom": [10.5, 10.5, 30.0], "elements": "O O O O O O Si O O O O Si O Si O O O O O O Si Si O O O Si O O Si Si O O Si O O O Si Si O O O Si O Si O Si O O O O O Si Si Si O O Si Si O Si O Si O Si O O O Si O O O Si O O O Hf O O O Hf Hf Hf O O O Hf Hf O O O O O O O O O O O Hf O O Hf O Hf O Hf O O Hf Hf O O Hf O O Hf Hf Hf O O O O O Hf Hf Hf O O O O O O Hf O O O Hf Hf O O Hf Hf O O O O Ge O O Ac O Ge Ac Ac Ac O O O Ge O O O O O Ge O", "tags": "1000110101101101010001000110101111010011010010111001100011011011001000101211222212112122121222211111122121122121211221122221211112122112111222121111111111111111111111", "positions_angstrom": [[0.387, 5.407, 13.562], [0.661, 9.747, 8.412], [6.392, 0.08, 6.147], [7.056, 6.276, 8.037], [9.326, 2.517, 11.612], [6.72, 4.532, 10.122], [3.548, 4.322, 8.659], [10.5, 10.296, 14.317], [1.014, 5.761, 5.789], [4.717, 7.415, 15.439], [6.25, 8.066, 13.412], [2.032, 4.522, 6.088], [3.643, 7.571, 11.148], [6.39, 9.667, 10.18], [0.21, 8.219, 6.294], [8.768, 1.628, 9.467], [8.786, 9.761, 7.137], [3.558, 5.352, 9.877], [6.623, 9.384, 8.562], [3.448, 2.837, 9.306], [7.683, 5.137, 8.968], [3.508, 9.151, 11.422], [4.848, 4.446, 7.69], [6.923, 8.059, 6.212], [3.56, 4.6, 5.436], [10.382, 5.553, 9.584], [5.233, 5.635, 11.921], [0.083, 6.417, 8.201], [1.521, 10.419, 9.668], [8.781, 2.547, 8.162], [7.206, 8.472, 10.974], [2.765, 5.503, 12.461], [6.228, 7.677, 15.0], [1.936, 9.448, 10.896], [0.452, 0.403, 6.034], [1.165, 3.511, 11.909], [10.4, 6.648, 6.591], [6.131, 1.59, 6.715], [0.123, 3.91, 9.62], [8.799, 8.466, 13.221], [1.228, 3.154, 5.639], [1.24, 5.112, 12.188], [7.602, 1.926, 7.274], [0.953, 1.858, 6.6], [0.714, 6.004, 10.919], [5.069, 4.354, 6.083], [8.829, 5.829, 9.9], [4.852, 9.696, 10.629], [6.982, 3.788, 12.721], [2.431, 1.623, 7.21], [10.278, 2.245, 7.654], [0.267, 2.759, 10.783], [8.501, 1.201, 10.989], [3.51, 1.493, 8.402], [5.62, 2.829, 5.763], [5.017, 1.381, 7.868], [7.495, 7.811, 12.409], [6.666, 4.958, 11.712], [8.871, 6.285, 6.104], [3.805, 6.019, 11.325], [0.886, 1.349, 10.234], [7.275, 6.494, 6.446], [7.712, 6.186, 12.273], [9.186, 10.059, 13.347], [2.263, 4.556, 7.7], [8.531, 4.134, 8.03], [7.01, 0.572, 10.821], [10.399, 9.663, 6.967], [6.222, 5.468, 5.691], [3.064, 0.186, 9.211], [6.833, 9.025, 15.796], [7.186, 9.444, 7.026], [0.366, 10.203, 17.054], [4.015, 10.213, 24.551], [9.513, 6.761, 18.731], [9.162, 7.899, 20.419], [9.252, 2.566, 22.55], [7.511, 7.773, 24.506], [7.517, 10.215, 24.554], [5.762, 3.814, 24.134], [5.865, 2.937, 20.491], [7.514, 1.155, 23.029], [4.15, 3.922, 20.241], [7.44, 1.372, 20.873], [4.013, 2.52, 24.501], [0.464, 0.088, 19.294], [4.018, 6.4, 23.028], [9.264, 0.036, 22.74], [9.989, 5.633, 16.08], [4.012, 4.963, 24.559], [0.311, 9.104, 20.672], [2.258, 2.56, 22.549], [0.518, 4.96, 24.564], [9.259, 7.814, 22.548], [5.766, 0.037, 22.737], [2.063, 4.135, 18.516], [6.002, 7.105, 18.585], [7.571, 9.188, 20.696], [2.41, 2.833, 20.341], [7.519, 6.692, 20.939], [9.139, 9.377, 18.813], [5.767, 9.065, 24.126], [5.76, 2.563, 22.546], [2.635, 2.971, 16.983], [7.512, 4.964, 24.563], [9.299, 2.934, 20.523], [4.186, 1.657, 17.462], [0.508, 2.518, 24.504], [9.261, 3.814, 24.138], [5.966, 7.885, 20.362], [5.766, 5.284, 22.744], [3.718, 9.239, 17.355], [7.514, 6.403, 23.034], [2.341, 9.69, 19.593], [5.64, 9.871, 19.292], [2.268, 9.062, 24.126], [0.518, 6.397, 23.031], [7.532, 0.117, 19.292], [0.584, 3.961, 20.641], [2.274, 7.809, 22.542], [7.507, 2.521, 24.506], [4.021, 7.77, 24.499], [9.266, 5.288, 22.751], [2.073, 7.904, 20.452], [4.014, 1.151, 23.026], [0.484, 5.378, 19.155], [1.893, 6.844, 18.735], [4.004, 7.234, 20.688], [0.52, 1.39, 20.877], [0.523, 7.768, 24.498], [6.529, 2.274, 18.486], [2.266, 5.282, 22.741], [9.265, 9.066, 24.131], [1.994, 1.592, 18.668], [0.469, 6.566, 20.892], [0.516, 10.209, 24.557], [8.627, 2.63, 17.433], [3.869, 0.118, 18.739], [4.0, 1.388, 20.697], [2.262, 0.034, 22.738], [0.513, 1.15, 23.031], [2.264, 3.813, 24.134], [3.552, 9.576, 12.95], [5.767, 7.812, 22.542], [7.199, 3.467, 16.29], [4.511, 3.948, 16.764], [7.052, 0.253, 15.542], [5.723, 1.357, 15.497], [9.323, 0.044, 11.814], [8.389, 4.564, 14.402], [9.852, 2.324, 15.868], [5.651, 2.595, 16.867], [4.09, 6.392, 17.61], [9.296, 7.918, 16.733], [2.967, 9.311, 15.152], [7.99, 0.415, 14.066], [7.362, 6.58, 15.362], [1.979, 1.466, 15.655], [0.349, 0.866, 15.753], [9.515, 3.968, 18.572], [7.555, 3.918, 20.574], [9.251, 1.46, 19.027], [1.453, 7.424, 15.48], [7.927, 0.593, 17.02], [1.027, 5.759, 15.24], [2.118, 4.533, 15.756]]}, "structure_after_r2SCAN": {"cell_angstrom": [10.5, 10.5, 30.0], "elements": "O O O O O O Si O O O O Si O Si O O O O O O Si Si O O O Si O O Si Si O O Si O O O Si Si O O O Si O Si O Si O O O O O Si Si Si O O Si Si O Si O Si O Si O O O Si O O O Si O O O Hf O O O Hf Hf Hf O O O Hf Hf O O O O O O O O O O O Hf O O Hf O Hf O Hf O O Hf Hf O O Hf O O Hf Hf Hf O O O O O Hf Hf Hf O O O O O O Hf O O O Hf Hf O O Hf Hf O O O O Ge O O Ac O Ge Ac Ac Ac O O O Ge O O O O O Ge O", "tags": "1000110101101101010001000110101111010011010010111001100011011011001000101211222212112122121222211111122121122121211221122221211112122112111222121111111111111111111111", "positions_angstrom": [[0.228, 5.142, 13.481], [0.661, 9.747, 8.412], [6.392, 0.08, 6.147], [7.056, 6.276, 8.037], [9.371, 2.37, 11.661], [6.659, 4.452, 9.997], [3.548, 4.322, 8.659], [10.328, 9.917, 14.23], [1.014, 5.761, 5.789], [4.509, 7.02, 15.204], [6.121, 7.757, 13.25], [2.032, 4.522, 6.088], [3.741, 7.482, 11.249], [6.377, 9.567, 10.178], [0.21, 8.219, 6.294], [8.736, 1.637, 9.48], [8.786, 9.761, 7.137], [3.48, 5.353, 9.872], [6.623, 9.384, 8.562], [3.448, 2.837, 9.306], [7.683, 5.137, 8.968], [3.529, 9.071, 11.419], [4.848, 4.446, 7.69], [6.923, 8.059, 6.212], [3.56, 4.6, 5.436], [10.363, 5.508, 9.571], [5.112, 5.303, 11.922], [0.083, 6.417, 8.201], [1.54, 10.358, 9.668], [8.781, 2.547, 8.162], [7.124, 8.28, 10.88], [2.665, 5.487, 12.499], [6.036, 7.254, 14.808], [1.969, 9.314, 10.825], [0.452, 0.403, 6.034], [1.243, 3.414, 11.817], [10.4, 6.648, 6.591], [6.131, 1.59, 6.715], [0.045, 3.849, 9.632], [8.711, 8.164, 13.041], [1.228, 3.154, 5.639], [1.182, 5.0, 12.164], [7.602, 1.926, 7.274], [0.953, 1.858, 6.6], [0.694, 5.931, 10.904], [5.069, 4.354, 6.083], [8.819, 5.822, 9.895], [4.833, 9.619, 10.58], [6.904, 3.422, 12.474], [2.431, 1.623, 7.21], [10.278, 2.245, 7.654], [0.263, 2.672, 10.772], [8.5, 1.103, 10.981], [3.51, 1.493, 8.402], [5.62, 2.829, 5.763], [5.017, 1.381, 7.868], [7.387, 7.522, 12.28], [6.556, 4.691, 11.616], [8.871, 6.285, 6.104], [3.752, 5.916, 11.368], [0.87, 1.264, 10.221], [7.275, 6.494, 6.446], [7.593, 5.902, 12.153], [9.049, 9.753, 13.218], [2.263, 4.556, 7.7], [8.531, 4.134, 8.03], [7.019, 0.453, 10.81], [10.399, 9.663, 6.967], [6.222, 5.468, 5.691], [3.064, 0.186, 9.211], [6.666, 8.563, 15.646], [7.186, 9.444, 7.026], [0.131, 9.784, 16.945], [3.706, 9.674, 24.389], [9.216, 6.263, 18.581], [8.858, 7.379, 20.255], [8.942, 2.027, 22.388], [7.202, 7.233, 24.344], [7.208, 9.676, 24.392], [5.453, 3.274, 23.972], [5.557, 2.405, 20.333], [7.205, 0.616, 22.867], [3.842, 3.392, 20.127], [7.133, 0.844, 20.724], [3.704, 1.981, 24.339], [0.184, -0.417, 19.161], [3.708, 5.861, 22.866], [8.955, -0.503, 22.578], [9.795, 5.144, 16.018], [3.703, 4.424, 24.397], [0.017, 8.58, 20.523], [1.948, 2.021, 22.387], [0.208, 4.42, 24.402], [8.95, 7.274, 22.386], [5.457, -0.502, 22.575], [1.769, 3.645, 18.38], [5.716, 6.628, 18.415], [7.28, 8.673, 20.538], [2.099, 2.333, 20.198], [7.214, 6.177, 20.78], [8.861, 8.879, 18.665], [5.458, 8.526, 23.964], [5.451, 2.024, 22.384], [2.413, 2.538, 16.854], [7.203, 4.425, 24.401], [8.989, 2.431, 20.379], [3.922, 1.195, 17.375], [0.198, 1.978, 24.342], [8.952, 3.275, 23.976], [5.661, 7.374, 20.182], [5.457, 4.745, 22.582], [3.458, 8.749, 17.229], [7.205, 5.864, 22.872], [2.05, 9.176, 19.443], [5.347, 9.378, 19.16], [1.959, 8.523, 23.965], [0.209, 5.858, 22.869], [7.242, -0.401, 19.142], [0.28, 3.446, 20.496], [1.964, 7.27, 22.38], [7.198, 1.982, 24.345], [3.712, 7.231, 24.337], [8.957, 4.748, 22.59], [1.771, 7.384, 20.279], [3.705, 0.612, 22.864], [0.169, 4.874, 18.992], [1.562, 6.355, 18.562], [3.699, 6.736, 20.508], [0.22, 0.874, 20.735], [0.214, 7.229, 24.336], [6.276, 1.77, 18.326], [1.957, 4.742, 22.579], [8.956, 8.527, 23.97], [1.716, 1.097, 18.541], [0.172, 6.037, 20.737], [0.206, 9.67, 24.395], [8.328, 2.132, 17.313], [3.579, -0.368, 18.611], [3.703, 0.855, 20.556], [1.953, -0.505, 22.576], [0.204, 0.61, 22.869], [1.954, 3.274, 23.972], [3.537, 9.554, 12.92], [5.458, 7.273, 22.38], [6.939, 2.913, 16.093], [4.277, 3.461, 16.602], [6.83, -0.211, 15.381], [5.429, 0.799, 15.381], [9.291, -0.121, 11.746], [8.237, 4.09, 14.287], [9.611, 1.898, 15.774], [5.393, 2.09, 16.706], [3.774, 5.982, 17.373], [9.081, 7.502, 16.577], [2.74, 8.965, 15.013], [7.8, 0.039, 13.926], [7.161, 6.137, 15.128], [1.749, 1.07, 15.528], [0.126, 0.47, 15.668], [9.183, 3.478, 18.461], [7.234, 3.389, 20.464], [8.953, 0.96, 18.898], [1.215, 7.039, 15.441], [7.715, 0.103, 16.854], [0.819, 5.373, 15.192], [1.96, 4.174, 15.659]]}, "run_times": ["melt and quench of 2 cells with the learned potential PET-MAD, 64 runs (166 atoms): 2,563 to 6,130 s each on 4 vCPUs (AMD EPYC, Intel Xeon).", "r²SCAN relaxation, 128 runs (166 atoms): 280 to 3,673 s each on 16 vCPUs (AMD EPYC, Intel Xeon).", "HSE06 single point, 4 runs (166 atoms): 729 to 1,142 s each on 16 vCPUs (AMD EPYC)."]}